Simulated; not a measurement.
{"formula": "KSmPdO3", "space_group": "C2/m", "property": "electronic permittivity and Born charges", "method": {"name": "HSE06 perturbation theory, with the ions held, on the structure from r²SCAN", "program": "our DFT code", "known_error": "In our tests of HSE06 on 19 crystals without moments, the electronic permittivity was typically 2% from the measured one, and at worst 35% too low, but no tested crystal had 4f in the core."}, "notes": ["The structure's stability wasn't tested in HSE06.", "The remaining notes are on the crystal's structure and ground state.", "Sm is calculated as trivalent, with its 4f electrons held in the core, so their moment and levels are left out. Its PAW file is pslibrary's, regenerated with an added f projector that was set by agreement with VASP.", "Sm's empty 4f level may really lie below the conduction band, and narrow the gap."], "caution": "Some of these results are doubtful; see the notes after them.", "values": {"electronic_permittivity": null, "refractive_index": null, "principal_refractive_indices": null, "birefringence": null, "reflectance_below_the_gap": null, "electronic_polarisability_Å3_per_formula_unit": null, "electronic_permittivity_tensor": null, "born_charges_e": null}, "structure": {"cell": {"a": 13.119, "b": 3.922, "c": 7.361, "beta": 104.68}, "sites": [["K", "4i", 0.1433, 0, 0.0642], ["Sm", "4i", 0.1496, 0, 0.5774], ["Pd", "4i", 0.4933, 0, 0.7252], ["O", "4i", 0.0063, 0, 0.309], ["O", "4i", 0.3305, 0, 0.6325], ["O", "4i", 0.3474, 0, 0.2239]], "relaxed_in": "r²SCAN", "starting_structure": "a measured one from the Crystallography Open Database"}, "ground_state": {"method": "r²SCAN", "program": "our DFT code", "energy_above_hull_meV_per_atom": 0, "magnetic_order_without_4f_moments": "none"}, "notes_on_the_results": {"notes": ["The numbers that follow are only as calculated, and are too unsure to count as results. The response to a field didn't converge with the k-points of our usual mesh, and a run on a finer one gave no result.", "Electronic permittivity ε∞, with the ions held: 4.91 along b, and from 3.56 to 4.61 in the plane of a and c, with a mean of 4.36. Well below the gap and above the vibrations, the mean gives a refractive index of 2.088, and the birefringence is 0.327.", "Born charges in e, as means over directions: K +1.28 (principal values +1.09, +1.19 and +1.55), Sm +3.82 (principal values +2.86, +4.03 and +4.58), Pd +1.49 (principal values −0.39, +2.22 and +2.65), O1 −2.18 (principal values −3.91, −1.54 and −1.08), O2 −2.33 (principal values −3.81, −1.83 and −1.36), O3 −2.08 (principal values −2.59, −2.04 and −1.62).", "Where the gap without exact exchange is narrow or closed, as it is here, HSE06's electronic permittivity can be far off.", "The remaining notes are on the crystal's structure and ground state.", "In our tests on compounds of Rh, Ir, Pd, Pt or Au with oxygen or a halogen, so narrow a gap in r²SCAN was typically 45 to 65% narrower than HSE06's, which may itself be too wide."]}, "run_times": {"this_property": ["Our DFT code, HSE06 single point (12 atoms, 60 k-points): 78 s on 16 vCPUs (AMD EPYC).", "Our DFT code, HSE06 DFPT permittivity and Born charges with their ground state (12 atoms, 60 k-points): 11 min on 32 vCPUs (AMD EPYC).", "Our DFT code, r²SCAN DFPT permittivity and Born charges with their ground state, 2 runs (12 atoms): 86 s (60 k-points) and 7.2 min (128 k-points, 864-point k-mesh for the field's response in a reduced basis, 1,008-point k-mesh for the sum of the electric susceptibility) on 16 vCPUs (AMD EPYC).", "Our DFT code, HSE06 DFPT permittivity and Born charges with their ground state, unfinished (12 atoms, 225 k-points): 10 h on 32 vCPUs (AMD EPYC).", "Together these used 328 vCPU-hours."]}}